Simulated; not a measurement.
{"formula": "Pd5Au2Al", "space_group": "I4/mmm", "property": "optical response and colour of a metal", "method": {"name": "r²SCAN", "program": "dft", "known_error": "In our tests on 21 metals, its reflectance near 633 nm missed the measured one by 4 percentage points in the median, but by 19 to 28 in copper, TiN and AuAl₂, and in an earlier test by 38 in VN."}, "notes": ["The spectrum is that of independent particles, without local fields or spin–orbit coupling. The free electrons' damping isn't calculated, but taken as 0.1 eV. The transitions between bands are smeared by 0.1 eV, and their lifetimes, which would smooth peaks and dips, are left out.", "A reflectance is a flat surface's at normal incidence, and the colour is that of its mirror reflection in daylight. They and ε are means over polarisations. The film is free-standing and has that mean ε, and the sunlight is AM1.5G. The sphere is far smaller than the wavelength, and a value for a range is a mean over photon energy.", "r²SCAN puts the filled d bands of Au too high, so any transitions from them begin too low, in a true metal by some tenths of an eV.", "The lowest plasmon is taken as the first energy at which ε₁ rises through zero with an ε₂ under 2, or under 5 if that zero is sharp."], "structure": {"cell": {"a": 3.983, "c": 15.452}, "sites": [["Pd", "2a", 0, 0, 0], ["Pd", "8g", 0, 0.5, 0.1172], ["Au", "4e", 0, 0, 0.2497], ["Al", "2b", 0, 0, 0.5]], "relaxed_in": "r²SCAN", "starting_structure": "a calculated one from the Alexandria database"}, "values": {"unscreened_plasma_energy_of_free_electrons_eV": 4.29, "least_unscreened_plasma_energy_over_polarisations_eV": 3.58, "polarisation_of_plasmon_and_onset": "across c", "lowest_plasmon_eV": null, "interband_onset_eV": null, "reflectance_percent": {"450 nm": 58, "550 nm": 64, "633 nm": 66, "650 nm": 66}, "permittivity_at_633_nm": {"ε1": -11, "ε2": 21}, "interband_ε2": {"0.5 eV": 58, "0.75 eV": 76, "1 eV": 59, "1.25 eV": 41, "1.5 eV": 29, "2 eV": 20, "3 eV": 11, "5 eV": 5.0}, "plasmonic_quality_−ε1/ε2_at_633_nm": 0.52, "colour_CIELAB": {"L*": 84, "a*": 0, "b*": 5, "C*": 5}, "sunlight_absorbed_by_an_opaque_piece_percent": 33, "daylight_through_a_10_nm_film_percent": 24, "width_of_hyperbolic_range_eV": 0.0, "absorption_of_a_small_sphere_in_water_um2_per_um3": {"400 to 700 nm": 18, "700 to 1350 nm": 3.7}, "mean_interband_ε2_from_800_to_2500_nm": 54}, "ground_state": {"method": "r²SCAN", "program": "dft", "energy_above_hull_meV_per_atom": 9, "magnetic_order": "none"}, "notes_on_the_results": {"notes": ["The free electrons' plasma energy is 4.29 eV (4.6 across c and 3.6 along c). The plasmon is given for light polarised across c, where the crystal conducts best. That polarisation's ε₁ first rises through zero at 7.07 eV, but with an ε₂ of 3.5 that is too damped to count as a plasmon. With such a loss a zero counts only if its width is under a fifth of its energy, and this one's width is more than that energy. That polarisation has no plasmon up to 24 eV.", "For light polarised across c, the ε₂ of the transitions between bands is already over 1 at 0.3 eV, the lowest energy that is looked at, so no onset is given.", "The absorption of a small sphere of it in water has no strong, clear peak between 0.5 and 5 eV, but rises to 83 μm² per μm³ by 5 eV. The sphere's plasmon needs ε₁ near −3.5 and a small ε₂.", "From 5.29 eV to 5.95 eV, ε₁ is negative for one polarisation and positive for another, and that is the widest of several such stretches. But to count as hyperbolic it has to be larger in size than ε₂ in both, and no such range is 0.05 eV wide. Within that stretch it comes nearest at 5.68 eV, where ε is −0.47 + 4.8i across c and 0.28 + 4.7i along c."]}, "run_times": {"this_property": ["r²SCAN single point with independent-particle optics (8 atoms, 512 k-points, 63 empty bands, k·p interpolation between the k-points): 18 min on 4 vCPUs (AMD EPYC)."]}}